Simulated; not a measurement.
{"material": "GaN with Sc on 41.7% of the cation sites, as a (0001) film at +1% biaxial strain", "series": ["GaN with n Sc on cation sites, in a cell of 48 formula units, as a film at +1% strain: the number n changes", "GaN with 20 Sc on cation sites, in a cell of 48 formula units, as a film: the strain changes"], "method": "Plane-wave PAW DFT in our DFT code, with static nuclei, in a neutral periodic cell of 48 formula units, Ga28Sc20N48. Structures were searched with the learned potential PET-MAD, which also proposed the steps, and relaxed on r²SCAN+rVV10's forces at the k-point (¼, ¼, ¼). Values in r²SCAN, PBEsol and LDA are each relaxed again in that functional, on its own lattice, and HSE06's are single points on the r²SCAN+rVV10 structures. Energies, gaps and charges are taken on four k-points that include Γ, after a search for lower electronic states, which also tries spin in the main method, and in the others if the gap is narrow. A gap is between the last filled and the first empty level there, a defect's included. The smooth cutoff is centred at 570 eV, or 510 eV in HSE06. The film is a bulk cell with no surfaces, whose plane is held at this strain from the same composition's stress-free wurtzite phase (positive is tensile). Its height is free. The cations are in one fixed quasi-random arrangement. Coordinations are Hoppe's effective ones, with their weighted bond lengths. The dopants' and vacancies' sites aren't searched again in the reversed state, so it can differ in energy. Uniform reversal is a climbing elastic band on which the columns of atoms along c are held in step. The atoms are otherwise free. A barrier is its top over the starting state. That top wasn't tested for a second unstable direction, so a lower way may lie beside it. The polarisation is half the charge that a reversal moves along c, by Berry phases. Those phases, and the images' and the reversed state's energies, are at (¼, ¼, ¼). The steepest slope is the field along c at which the band's own path would run downhill throughout. Nothing is relaxed in a field, so it only estimates the intrinsic coercive field. Real films switch by nuclei and moving walls, at lower fields. The free path holds no atoms, and its barrier depends on the cell's size. It was searched with PET-MAD, on which its way between the saddles rests. The other methods have only the saddle that is highest in the main one.", "known_errors": ["The checks against measurements give mean differences, for r²SCAN+rVV10 unless another method is named. Our marks were set beforehand. A value's is in brackets, and changes between compositions or stresses have to be within 50% of their size, with 80% going the right way.", "The polarisation, against the remanent one of AlScN, AlBN, AlYN, AlGdN, GaScN and ZnMgO films: 7% off on 15 values (mark 10%); the changes are 37% off; 6 of 6 go the right way. This met our marks.", "The steepest slope of a uniform reversal's energy against its polarisation, in stress-free cells, against alloy films' coercive fields: 4.0 times as large on 9 values (mark 50%). This missed our marks. In clamped AlScN it's 6 times. Films switch by nuclei and moving walls.", "That slope's relative changes, against those of coercive fields: the changes are 39% off; 12 of 14 go the right way. This met our marks.", "Barriers have no measured values. Other dopants weren't checked, nor the effects of vacancies.", "VASP's r²SCAN+rVV10 differs by 1% on 6 barriers (of 228 meV per formula unit on average).", "In undoped crystals, on 24 barriers (of 409 meV per formula unit on average), the differences from the RPA are 3% for r²SCAN+rVV10, 4% for r²SCAN, 8% for PBEsol, 4% for LDA and 2% for HSE06.", "The free path is searched twice, the second time harder, and the lower sound one is kept. ", "Our DFT code warns that the Berry phases' mesh is coarse, but 2×2×4 k-points changed 7 polarisations by 0.2% at most.", "Another quasi-random arrangement of the dopants changed 12 uniform barriers by 4% on average, and 19 meV per formula unit at most."], "starting_state": {"r²SCAN+rVV10": {"a_A": 3.366, "c_A": 5.112, "c_over_a": 1.519, "mean_u": 0.3958, "least_and_most_buckling_of_a_column_A": [0.4, 0.61], "volume_per_cation_site_A3": 25.08, "by_element": {"Ga": {"coordination": 4.0, "bond_A": 1.971, "bader_charge_e": 1.64}, "Sc": {"coordination": 4.0, "bond_A": 2.086, "bader_charge_e": 1.89}, "N": {"coordination": 3.9, "bond_A": 2.011, "bader_charge_e": -1.74}}, "mean_stress_in_the_plane_GPa": 2.4}, "gap_eV": {"r²SCAN+rVV10": 2.86, "HSE06": 3.65}}, "uniform_reversal": {"by the layered hexagonal structure": {"motion": "Each buckled layer flattens, and buckles the other way.", "barrier_meV_per_formula_unit": {"r²SCAN+rVV10": 203.7, "r²SCAN": 213.7, "PBEsol": 187.4, "LDA": 186.8, "HSE06": 214.9}, "polarisation_uC_per_cm2": {"r²SCAN+rVV10": 105.1, "r²SCAN": 106.0, "PBEsol": 105.4, "LDA": 106.1}, "steepest_slope_as_a_field_there_and_back_MV_per_cm": {"r²SCAN+rVV10": [17.8, 17.8], "r²SCAN": [18.2, 18.3], "PBEsol": [16.3, 16.3], "LDA": [16.7, 16.8]}, "reversed_state's_energy_meV_per_formula_unit": {"r²SCAN+rVV10": -1.5, "r²SCAN": -1.4, "PBEsol": -1.3, "LDA": -1.6}, "r²SCAN+rVV10": {"anions'_mean_travel_against_the_cations_A": 1.064, "effective_charge_of_an_anion_over_that_travel_e": -3.09, "images": {"charge_switched_uC_per_cm2": [0.0, 7.6, 18.7, 34.8, 55.5, 79.1, 104.8, 130.6, 154.4, 175.2, 191.4, 202.5, 210.2], "energy_meV_per_formula_unit": [0.0, 8.8, 34.9, 78.0, 133.2, 182.6, 203.2, 182.6, 132.6, 77.0, 33.7, 7.4, -1.5], "largest_force_left_eV_per_A": 0.03}}, "top": {"r²SCAN+rVV10": {"a_A": 3.366, "c_A": 4.709, "c_over_a": 1.399, "mean_u": 0.4996, "least_and_most_buckling_of_a_column_A": [0.0, 0.01], "volume_per_cation_site_A3": 23.1, "by_element": {"Ga": {"coordination": 3.3, "bond_A": 1.911, "bader_charge_e": 1.67}, "Sc": {"coordination": 4.3, "bond_A": 2.073, "bader_charge_e": 1.88}, "N": {"coordination": 3.6, "bond_A": 1.969, "bader_charge_e": -1.76}}, "mean_stress_in_the_plane_GPa": -15.0}, "gap_eV": {"r²SCAN+rVV10": 2.14, "HSE06": 2.94}}}}, "lowest_free_path_found": {"search": "PET-MAD relaxed 10 paths, towards 1 reversed state. The one that was kept, by its r²SCAN+rVV10 top, began as the route by the layered hexagonal structure, taken by single columns. It has 19 high summits in PET-MAD, of which r²SCAN+rVV10 refined 1.", "barrier_meV_per_formula_unit": {"r²SCAN+rVV10": 69.8, "r²SCAN": 67.1, "PBEsol": 65.3, "LDA": 68.1, "HSE06": 65.8}, "r²SCAN+rVV10": {"barrier_eV_per_cell": 3.35, "barrier_over_the_lowest_uniform_one": 0.34, "columns_at_the_top": {"under a fifth of the way": 9, "on their way": 1, "over four fifths of the way": 14}}, "top": {"r²SCAN+rVV10": {"a_A": 3.366, "c_A": 5.135, "c_over_a": 1.525, "mean_u": 0.5184, "least_and_most_buckling_of_a_column_A": [-0.63, 0.6], "volume_per_cation_site_A3": 25.19, "by_element": {"Ga": {"coordination": 3.9, "bond_A": 1.959, "bader_charge_e": 1.64}, "Sc": {"coordination": 4.0, "bond_A": 2.084, "bader_charge_e": 1.89}, "N": {"coordination": 3.8, "bond_A": 2.002, "bader_charge_e": -1.75}}, "mean_stress_in_the_plane_GPa": 0.3}, "gap_eV": {"r²SCAN+rVV10": 2.58, "HSE06": 3.35}}}, "changes": {"from": "GaN with Sc on 41.7% of the cation sites, as a (0001) film at 0% biaxial strain", "the barrier to uniform reversal by the layered hexagonal structure, in meV per formula unit": {"r²SCAN+rVV10": -54.0, "r²SCAN": -52.5, "PBEsol": -52.8, "LDA": -55.3, "HSE06": -53.5, "methods_agree_on_the_sign": "yes"}, "the barrier on the lowest free path found, in meV per formula unit": {"r²SCAN+rVV10": -5.0, "r²SCAN": -3.3, "PBEsol": -4.2, "LDA": -5.9, "HSE06": -2.1, "methods_agree_on_the_sign": "yes"}, "the polarisation that reverses by the layered hexagonal structure, in μC/cm²": {"r²SCAN+rVV10": -6.3, "r²SCAN": -5.9, "PBEsol": -6.3, "LDA": -6.8, "methods_agree_on_the_sign": "yes"}}, "r²SCAN+rVV10_structure_at_the_top_by_the_layered_hexagonal_structure": {"cell_A": [[10.099, 0.0, 0.0], [0.0, 11.661, 0.0], [0.0, 0.0, 9.417]], "fractional_positions": {"Ga": "0.9991 0.0096 0.9709; 0.1612 0.2451 0.9739; 0.9928 0.0020 0.4759; 0.1611 0.2497 0.4748; 0.9921 0.1704 0.7201; 0.1567 0.4156 0.7235; 0.0014 0.6724 0.2162; 0.1652 0.9201 0.2300; 0.9919 0.4994 0.4696; 0.9969 0.6668 0.7271; 0.1619 0.9225 0.7176; 0.3354 0.1649 0.2215; 0.4939 0.4098 0.2249; 0.5065 0.2477 0.4812; 0.5029 0.7449 0.9742; 0.5044 0.9185 0.2256; 0.5067 0.9172 0.7227; 0.8339 0.2514 0.9857; 0.6765 0.0011 0.4766; 0.8332 0.2506 0.4664; 0.6755 0.1647 0.7306; 0.8356 0.4159 0.7231; 0.6652 0.4992 0.9751; 0.8374 0.9113 0.2194; 0.6709 0.4974 0.4736; 0.8342 0.7490 0.4720; 0.6759 0.6687 0.7212; 0.8384 0.9177 0.7268", "Sc": "0.0026 0.1591 0.2288; 0.1614 0.4110 0.2255; 0.9953 0.4965 0.9720; 0.1632 0.7605 0.9717; 0.1552 0.7533 0.4752; 0.3341 0.9972 0.9726; 0.5030 0.2501 0.9726; 0.3361 0.0057 0.4739; 0.3285 0.1704 0.7249; 0.5110 0.4165 0.7218; 0.3313 0.4958 0.9718; 0.3341 0.6687 0.2255; 0.3306 0.4927 0.4765; 0.5092 0.7544 0.4773; 0.3339 0.6703 0.7240; 0.6728 0.9959 0.9712; 0.6672 0.1627 0.2271; 0.8266 0.4195 0.2265; 0.8333 0.7511 0.9704; 0.6665 0.6644 0.2246", "N": "0.9979 0.9890 0.2281; 0.1762 0.2387 0.2313; 0.9955 0.1661 0.4715; 0.1502 0.4131 0.4644; 0.9987 0.0066 0.7188; 0.1498 0.2552 0.7171; 0.9961 0.1706 0.9774; 0.1628 0.4040 0.9844; 0.9964 0.5129 0.2141; 0.1610 0.7575 0.2243; 0.9884 0.6597 0.4790; 0.1569 0.9270 0.4732; 0.9973 0.5008 0.7277; 0.1569 0.7578 0.7220; 0.0023 0.6664 0.9646; 0.1561 0.9306 0.9740; 0.3370 0.0003 0.2249; 0.4919 0.2494 0.2182; 0.3349 0.1801 0.4854; 0.5113 0.4101 0.4865; 0.3349 0.9921 0.7221; 0.5136 0.2420 0.7348; 0.3237 0.1695 0.9606; 0.5067 0.4206 0.9600; 0.3371 0.4943 0.2262; 0.5003 0.7597 0.2363; 0.3315 0.6674 0.4765; 0.5138 0.9279 0.4785; 0.3223 0.4933 0.7216; 0.5145 0.7520 0.7140; 0.3379 0.6706 0.9710; 0.5034 0.9035 0.9693; 0.6729 0.9884 0.2190; 0.8362 0.2503 0.2300; 0.6701 0.1651 0.4696; 0.8328 0.4139 0.4704; 0.6728 0.0012 0.7284; 0.8316 0.2527 0.7213; 0.6776 0.1672 0.9869; 0.8214 0.4120 0.9793; 0.6485 0.4925 0.2283; 0.8410 0.7518 0.2155; 0.6784 0.6602 0.4644; 0.8342 0.9132 0.4800; 0.6826 0.5083 0.7201; 0.8351 0.7531 0.7269; 0.6601 0.6600 0.9811; 0.8483 0.9215 0.9662"}}, "run_times": ["one route's r²SCAN+rVV10 relaxations and elastic bands in our DFT code, with starts and steps from PET-MAD (96 atoms): 1,611 s on 8 vCPUs (Intel Xeon).", "a search for paths with PET-MAD, and its r²SCAN+rVV10 saddles in our DFT code, 2 runs (96 atoms): 3,952 to 7,267 s each on 8 vCPUs (AMD EPYC, Intel Xeon).", "r²SCAN+rVV10 single points in our DFT code, with a search for lower electronic states and Bader charges (96 atoms): 564 s on 8 vCPUs (AMD EPYC).", "the phases, bands and saddle relaxed again in r²SCAN, in our DFT code, with steps from PET-MAD (96 atoms): 1,274 s on 8 vCPUs (Intel Xeon).", "r²SCAN single points in our DFT code, with a search for lower electronic states (96 atoms): 421 s on 8 vCPUs (Intel Xeon).", "the phases, bands and saddle relaxed again in PBEsol, in our DFT code, with steps from PET-MAD (96 atoms): 534 s on 8 vCPUs (Intel Xeon).", "PBEsol single points in our DFT code, with a search for lower electronic states (96 atoms): 404 s on 8 vCPUs (Intel Xeon).", "the phases, bands and saddle relaxed again in LDA, in our DFT code, with steps from PET-MAD (96 atoms): 748 s on 8 vCPUs (Intel Xeon).", "LDA single points in our DFT code, with a search for lower electronic states (96 atoms): 91 s on 8 vCPUs (Intel Xeon).", "HSE06 single points in our DFT code, with a search for lower electronic states (96 atoms): 1,508 s on 16 vCPUs (Intel Xeon).", "r²SCAN+rVV10 single points in our DFT code, with a search for lower electronic states and Berry phases (96 atoms): 747 s on 8 vCPUs (AMD EPYC).", "r²SCAN single points in our DFT code, with a search for lower electronic states and Berry phases (96 atoms): 1,627 s on 8 vCPUs (Intel Xeon).", "PBEsol single points in our DFT code, with a search for lower electronic states and Berry phases (96 atoms): 474 s on 8 vCPUs (Intel Xeon).", "LDA single points in our DFT code, with a search for lower electronic states and Berry phases (96 atoms): 238 s on 8 vCPUs (Intel Xeon)."]}